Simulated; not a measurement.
{"formula": "Ta10Ge6B", "space_group": "P-31m", "property": "optical response and colour of a metal", "method": {"name": "r²SCAN", "program": "dft", "known_error": "In our tests on 21 metals, its reflectance near 633 nm missed the measured one by 4 percentage points in the median, but by 19 to 28 in copper, TiN and AuAl₂, and in an earlier test by 38 in VN."}, "notes": ["The spectrum is that of independent particles, without local fields or spin–orbit coupling. The free electrons' damping isn't calculated, but taken as 0.1 eV. The transitions between bands are smeared by 0.1 eV, and their lifetimes, which would smooth peaks and dips, are left out.", "A reflectance is a flat surface's at normal incidence, and the colour is that of its mirror reflection in daylight. They and ε are means over polarisations. The film is free-standing and has that mean ε, and the sunlight is AM1.5G. The sphere is far smaller than the wavelength, and a value for a range is a mean over photon energy.", "The lowest plasmon is taken as the first energy at which ε₁ rises through zero with an ε₂ under 2, or under 5 if that zero is sharp. The strongest peak of energy loss can lie far higher. Over 8 eV ε₁ often grazes zero, so the plasmon can be many eV wide, and another zero could have counted. Its energy hasn't been tested against measurement."], "structure": {"cell": {"a": 7.65, "c": 5.299}, "sites": [["Ta", "2c", "1/3", "2/3", 0], ["Ta", "2d", "1/3", "2/3", 0.5], ["Ta", "6k", 0.242, 0, 0.251], ["Ge", "6k", 0.3973, 0, 0.7465], ["B", "1a", 0, 0, 0]], "relaxed_in": "r²SCAN", "starting_structure": "a guess, made by putting other elements into another crystal's structure, and relaxing or resizing it with learned potentials"}, "values": {"unscreened_plasma_energy_of_free_electrons_eV": 3.18, "polarisation_of_plasmon_and_onset": "none, as they are those of the mean ε", "lowest_plasmon_eV": 20.82, "interband_onset_eV": null, "reflectance_percent": {"450 nm": 46, "550 nm": 54, "633 nm": 56, "650 nm": 56}, "permittivity_at_633_nm": {"ε1": 2.9, "ε2": 25}, "interband_ε2": {"0.5 eV": 70, "0.75 eV": 53, "1 eV": 38, "1.25 eV": 33, "1.5 eV": 27, "2 eV": 25, "3 eV": 16, "5 eV": 12}, "colour_CIELAB": {"L*": 78, "a*": -1, "b*": 7, "C*": 7}, "sunlight_absorbed_by_an_opaque_piece_percent": 43, "daylight_through_a_10_nm_film_percent": 21, "width_of_hyperbolic_range_eV": 0.0, "absorption_of_a_small_sphere_in_water_um2_per_um3": {"400 to 700 nm": 13, "700 to 1350 nm": 4.6}, "mean_interband_ε2_from_800_to_2500_nm": 43}, "ground_state": {"method": "r²SCAN", "program": "dft", "energy_above_hull_meV_per_atom": 0, "magnetic_order": "none"}, "notes_on_the_results": {"notes": ["The free electrons' plasma energy is 3.18 eV (3.2 across c and 3.1 along c). The mean ε₁ first rises through zero at 1.07 eV, but with an ε₂ of 35 that is too damped to count as a plasmon. The lowest zero that is sharp, or has little loss, is the plasmon at 20.82 eV.", "The mean ε₂ of the transitions between bands is already over 1 at 0.3 eV, the lowest energy that is looked at, so no onset is given. A clear window, in which it stays under 1 just above the plasmon, is looked for only where the plasmon lies under 5 eV.", "The absorption of a small sphere of it in water has no strong, clear peak between 0.5 and 5 eV, but rises to 37 μm² per μm³ by 5 eV. The sphere's plasmon needs ε₁ near −3.5 and a small ε₂.", "From 5.45 eV to 6.34 eV, ε₁ is negative for one polarisation and positive for another, and that is the widest of several such stretches. But to count as hyperbolic it has to be larger in size than ε₂ in both, and no such range is 0.05 eV wide. Within that stretch it comes nearest at 5.65 eV, where ε is 2.0 + 13i across c and −2.0 + 13i along c."]}, "run_times": {"this_property": ["r²SCAN single point with independent-particle optics (17 atoms, 288 k-points, 242 bands, k·p interpolation between the k-points): 3.8 min on 4 vCPUs (AMD EPYC)."]}}